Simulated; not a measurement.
{"material": "amorphous SiO₂/largely crystalline HfO₂ with an oxide layer of 75% Ac and 25% Lu", "family": "dipole layers between amorphous silica and largely crystalline hafnia", "design": {"dopant": "Ac", "codopant": "Lu", "share": 25}, "added_cations_1e14_per_cm2": {"Ac": 5.44, "Lu": 1.81}, "method": "Learned potentials made this structure. NEP89 quenched the two films, and PET-MAD relaxed them, and then, with every mass set to 25 u, melted the middle of the stack at 5000 K, held it at 3200 K for 4.5 ps, cooled it to 1400 K in 9 ps and then to 100 K, and relaxed it. r²SCAN at 500 eV (PAW, Γ point, dipole correction) then relaxed it for up to 12 steps, towards 0.12 eV/Å. Atoms tagged 0 stayed where the potentials put them, and those tagged 2 moved as one body. The undoped stacks' and crystalline oxides' values were calculated beforehand in the DFT code, with the same PAW files. A threshold shift is the vacuum step of a blank, which is the same stack with a layer of HfO₂, less this stack's.", "check_against_measurements": "This method missed its check: for six elements, differences between mean shifts were 0.32 V off, where 0.25 was allowed and predicting no change gives 0.44. That supports a large change's direction, and not its size. The other quantities are unchecked. No measured shift was compared for Ac. No measured shift was compared for Lu.", "limits": "There is no silicon channel, gate metal or fixed charge, and the layer was put at the interface by hand. The potentials have no explicit long-range electrostatics. PET-MAD's energies favour large dipoles more than r²SCAN's do, so it probably exaggerates differences between layers. The slab's free faces can set its gap. The melt's height is fixed by an assumed volume for each oxide, which the added thickness mostly repeats.", "note": "This is one small glass. Its step scatters from glass to glass by 0.6 to 1.2 V, depending on the layer, so only the mean of many is a prediction. A state's shares are as the DFT code divides it among the atoms, and another division would give other shares.", "zero_of_the_shifts": "The blank only adds HfO₂ to HfO₂, which should shift nothing, yet its vacuum step lies 0.26 ± 0.05 V from that of the stack with no layer, for an unknown cause. So the zero of these shifts is unsure by about that much, and those from the blank were mostly more negative than the measured ones.", "threshold_shift_of_all_cells_V": {"mean": -0.499, "standard_error": 0.071, "cells": 128, "mean_from_the_stack_with_no_layer": -0.234}, "r2SCAN": {"vacuum_step_hafnia_less_silica_eV": -1.668, "slab_gap_eV": 3.839, "highest_filled_state_shares": {"O": 0.92, "Si": 0.02, "Hf": 0.0, "Ac": 0.06, "Lu": 0.0}, "lowest_empty_state_shares": {"O": 0.39, "Si": 0.0, "Hf": 0.61, "Ac": 0.0, "Lu": 0.0}, "threshold_shift_V": 0.652, "largest_force_left_eV_per_angstrom": 0.03, "dopants": {"Ac": {"effective_coordination_number": 5.21, "oxygen_bond_angstrom": 2.491, "share_of_its_oxygens_on_Si": 0.83, "share_of_its_oxygens_on_Hf": 0.22}, "Lu": {"effective_coordination_number": 5.37, "oxygen_bond_angstrom": 2.226, "share_of_its_oxygens_on_Si": 0.55, "share_of_its_oxygens_on_Hf": 0.45}}, "Si_O_Si_bridges": 36, "oxygens_on_one_Si": 24, "O_O_bonds": 0}, "structure_from_the_learned_potentials": {"cell_angstrom": [10.5, 10.5, 30.0], "elements": "O Si O O O Si Si Si Si O O Si O O O O Si O O O O O O Si O Si O O O O O Si O O O O Si O O Si O O Si O Si Si O O O Si Si Si Si O Si Si O Si O O O Si Si O O O O O O O O O O Hf O O O Hf Hf Hf O O O Hf O O O O Hf Hf Hf Hf O Hf Hf O O O O O Hf Hf O O O Hf Hf Hf O O O O O O O Hf O O O O O O O Hf O O Hf Hf Hf O O Hf O O O O Hf O O O O O O Hf Ac O O O O O O O Ac Lu O Ac Ac Ac O O O O Ac Lu", "tags": "10011101111111000001100011010111011110101011100001010001110100000111000122221112212121111111212211222121222122221112111221121212211122112211221211111111111111111111", "positions_angstrom": [[4.692, 8.652, 12.204], [4.524, 10.298, 5.961], [1.972, 4.996, 6.507], [3.204, 10.414, 9.954], [4.54, 1.278, 11.997], [4.151, 2.137, 16.576], [3.104, 3.962, 7.077], [7.907, 6.527, 11.064], [5.955, 9.014, 11.291], [0.371, 7.822, 10.828], [7.074, 5.181, 10.848], [10.137, 7.742, 12.281], [1.407, 3.159, 14.412], [1.837, 1.21, 11.801], [4.598, 0.019, 7.599], [3.506, 0.895, 5.298], [0.924, 6.164, 6.972], [7.426, 4.479, 6.354], [9.435, 8.549, 8.671], [8.888, 6.676, 12.356], [6.914, 10.155, 12.058], [1.912, 10.171, 6.902], [0.801, 6.593, 8.541], [9.848, 1.529, 6.305], [8.743, 1.252, 12.676], [4.087, 8.236, 13.658], [3.828, 8.836, 5.737], [5.716, 2.56, 16.818], [4.62, 3.964, 6.41], [8.149, 3.381, 16.655], [1.291, 3.98, 10.489], [10.197, 7.373, 9.417], [3.237, 8.404, 8.255], [1.343, 3.303, 17.21], [2.72, 9.047, 13.941], [3.509, 3.49, 15.901], [3.269, 1.193, 10.979], [7.57, 10.186, 7.554], [4.036, 0.833, 15.685], [2.565, 8.672, 6.781], [3.349, 2.441, 9.957], [9.697, 3.078, 6.712], [1.862, 3.861, 15.797], [6.931, 7.768, 11.126], [6.752, 3.414, 15.788], [2.15, 1.126, 6.181], [9.974, 0.565, 7.618], [9.91, 5.659, 6.588], [6.497, 2.114, 6.941], [2.884, 4.002, 10.029], [7.138, 0.727, 6.371], [8.33, 10.219, 13.04], [8.919, 4.444, 7.06], [8.658, 4.427, 8.678], [4.135, 9.626, 8.884], [7.315, 4.114, 9.628], [5.473, 9.318, 9.773], [10.091, 10.329, 17.312], [6.092, 4.233, 8.556], [0.708, 7.138, 13.284], [2.488, 2.455, 7.076], [8.942, 10.105, 8.436], [6.124, 3.7, 7.013], [1.508, 7.546, 6.298], [8.492, 1.073, 5.526], [7.517, 2.767, 10.515], [8.942, 0.265, 9.888], [8.926, 6.501, 9.837], [3.309, 4.565, 8.542], [6.03, 0.002, 5.425], [0.724, 1.404, 5.448], [3.643, 4.798, 11.199], [3.621, 2.749, 22.884], [5.371, 3.866, 23.166], [0.124, 5.276, 22.684], [5.364, 5.236, 24.635], [3.82, 4.251, 18.953], [7.113, 0.248, 20.541], [7.227, 5.415, 20.569], [7.124, 1.282, 24.275], [7.122, 0.026, 22.693], [1.821, 4.46, 20.661], [1.87, 10.486, 24.647], [5.437, 2.827, 19.241], [7.118, 8.0, 22.876], [5.229, 1.407, 20.649], [1.842, 9.44, 20.976], [0.604, 10.311, 16.06], [1.974, 8.348, 19.001], [3.643, 0.13, 20.653], [10.335, 5.379, 20.469], [2.049, 2.998, 19.073], [3.609, 5.276, 22.684], [8.756, 2.638, 18.794], [8.874, 3.864, 23.168], [8.868, 5.239, 24.636], [2.191, 1.508, 20.48], [5.392, 4.045, 21.004], [8.876, 10.487, 24.645], [5.371, 10.487, 24.648], [5.368, 9.117, 23.176], [3.813, 5.405, 20.604], [3.618, 0.025, 22.692], [7.339, 6.665, 18.799], [0.123, 2.749, 22.886], [3.614, 6.528, 24.269], [1.872, 3.867, 23.172], [0.15, 0.539, 20.607], [0.123, 0.027, 22.688], [0.117, 8.001, 22.879], [5.375, 2.429, 24.695], [1.864, 7.68, 24.699], [6.948, 1.508, 18.872], [5.532, 6.569, 20.727], [3.74, 6.635, 13.761], [3.622, 1.28, 24.275], [7.028, 4.066, 18.991], [8.822, 6.633, 20.888], [5.415, 7.928, 17.419], [1.874, 2.429, 24.702], [5.369, 7.677, 24.697], [9.542, 4.698, 18.668], [8.828, 4.065, 21.058], [7.116, 6.53, 24.264], [9.139, 9.007, 17.217], [7.114, 5.275, 22.68], [5.373, 8.099, 19.381], [8.869, 9.117, 23.172], [0.123, 1.278, 24.276], [8.786, 1.417, 20.552], [5.158, 8.457, 14.857], [8.051, 5.386, 17.339], [7.125, 2.75, 22.882], [8.864, 7.679, 24.696], [7.014, 9.336, 19.106], [0.447, 7.091, 19.455], [1.867, 9.117, 23.172], [3.617, 8.0, 22.885], [9.237, 1.145, 17.528], [0.19, 2.343, 19.459], [1.868, 5.237, 24.646], [8.872, 2.43, 24.702], [8.984, 9.506, 20.973], [0.117, 6.531, 24.269], [0.406, 7.703, 15.614], [3.388, 7.02, 19.549], [5.368, 9.37, 21.085], [9.142, 6.383, 16.199], [0.405, 9.975, 18.787], [7.883, 9.956, 14.536], [1.835, 5.453, 15.559], [3.778, 9.506, 19.019], [2.014, 0.701, 14.253], [6.541, 1.973, 12.315], [6.35, 4.995, 16.065], [4.193, 6.382, 16.192], [10.131, 2.01, 10.75], [6.445, 9.814, 16.364], [2.211, 7.857, 17.136], [3.703, 1.904, 18.155], [9.592, 9.228, 12.676], [6.618, 2.832, 14.305], [2.072, 5.166, 12.808], [8.933, 8.156, 19.314]]}, "structure_after_r2SCAN": {"cell_angstrom": [10.5, 10.5, 30.0], "elements": "O Si O O O Si Si Si Si O O Si O O O O Si O O O O O O Si O Si O O O O O Si O O O O Si O O Si O O Si O Si Si O O O Si Si Si Si O Si Si O Si O O O Si Si O O O O O O O O O O Hf O O O Hf Hf Hf O O O Hf O O O O Hf Hf Hf Hf O Hf Hf O O O O O Hf Hf O O O Hf Hf Hf O O O O O O O Hf O O O O O O O Hf O O Hf Hf Hf O O Hf O O O O Hf O O O O O O Hf Ac O O O O O O O Ac Lu O Ac Ac Ac O O O O Ac Lu", "tags": "10011101111111000001100011010111011110101011100001010001110100000111000122221112212121111111212211222121222122221112111221121212211122112211221211111111111111111111", "positions_angstrom": [[4.642, 8.784, 12.148], [4.524, 10.298, 5.961], [1.972, 4.996, 6.507], [3.24, 10.413, 9.97], [4.492, 1.346, 12.056], [4.541, 2.297, 16.548], [3.104, 3.962, 7.077], [7.876, 6.519, 11.06], [5.943, 9.025, 11.252], [0.372, 7.737, 10.818], [7.064, 5.158, 10.849], [10.106, 7.718, 12.259], [1.564, 3.274, 14.446], [1.853, 1.26, 11.736], [4.598, 0.019, 7.599], [3.506, 0.895, 5.298], [0.924, 6.164, 6.972], [7.426, 4.479, 6.354], [9.435, 8.549, 8.671], [8.891, 6.613, 12.321], [6.893, 10.194, 11.965], [1.912, 10.171, 6.902], [0.801, 6.593, 8.541], [9.848, 1.529, 6.305], [8.714, 1.298, 12.554], [4.101, 8.312, 13.612], [3.828, 8.836, 5.737], [6.069, 2.832, 16.803], [4.62, 3.964, 6.41], [8.528, 3.61, 16.519], [1.354, 3.991, 10.481], [10.174, 7.356, 9.41], [3.237, 8.404, 8.255], [1.689, 3.475, 17.261], [2.731, 9.106, 13.94], [3.761, 3.524, 15.803], [3.286, 1.225, 10.944], [7.57, 10.186, 7.554], [4.547, 0.961, 15.695], [2.565, 8.672, 6.781], [3.413, 2.428, 9.883], [9.697, 3.078, 6.712], [2.108, 3.976, 15.79], [6.875, 7.735, 11.205], [7.106, 3.62, 15.704], [2.15, 1.126, 6.181], [9.974, 0.565, 7.618], [9.91, 5.659, 6.588], [6.497, 2.114, 6.941], [2.942, 3.988, 10.032], [7.138, 0.727, 6.371], [8.332, 10.256, 12.892], [8.919, 4.444, 7.06], [8.658, 4.427, 8.678], [4.135, 9.626, 8.884], [7.309, 4.114, 9.618], [5.493, 9.277, 9.717], [10.664, 10.636, 17.277], [6.092, 4.233, 8.556], [0.675, 7.184, 13.292], [2.488, 2.455, 7.076], [8.942, 10.105, 8.436], [6.124, 3.7, 7.013], [1.508, 7.546, 6.298], [8.492, 1.073, 5.526], [7.503, 2.755, 10.463], [8.917, 0.251, 9.881], [8.855, 6.53, 9.794], [3.309, 4.565, 8.542], [6.03, 0.002, 5.425], [0.724, 1.404, 5.448], [3.737, 4.725, 11.207], [4.094, 2.954, 22.784], [5.844, 4.071, 23.066], [0.597, 5.481, 22.584], [5.837, 5.442, 24.534], [4.274, 4.456, 18.857], [7.576, 0.442, 20.413], [7.695, 5.617, 20.475], [7.597, 1.488, 24.175], [7.594, 0.231, 22.593], [2.304, 4.687, 20.619], [2.343, 10.692, 24.547], [5.902, 3.022, 19.145], [7.591, 8.205, 22.776], [5.701, 1.586, 20.546], [2.349, 9.628, 20.916], [1.124, 10.601, 15.991], [2.44, 8.562, 18.914], [4.116, 0.311, 20.538], [10.795, 5.576, 20.331], [2.508, 3.2, 19.051], [4.082, 5.482, 22.584], [9.231, 2.9, 18.745], [9.347, 4.07, 23.068], [9.34, 5.445, 24.535], [2.653, 1.703, 20.439], [5.853, 4.226, 20.918], [9.349, 10.692, 24.545], [5.844, 10.693, 24.548], [5.841, 9.323, 23.075], [4.273, 5.602, 20.511], [4.091, 0.23, 22.591], [7.762, 6.882, 18.768], [0.596, 2.955, 22.786], [4.087, 6.733, 24.169], [2.344, 4.072, 23.072], [0.63, 0.802, 20.532], [0.596, 0.232, 22.587], [0.59, 8.206, 22.779], [5.848, 2.635, 24.595], [2.336, 7.885, 24.599], [7.439, 1.74, 18.789], [5.991, 6.748, 20.675], [3.817, 6.713, 13.675], [4.095, 1.486, 24.175], [7.454, 4.289, 18.896], [9.302, 6.814, 20.811], [5.8, 7.929, 17.364], [2.347, 2.635, 24.602], [5.842, 7.882, 24.597], [9.934, 4.969, 18.556], [9.273, 4.257, 20.958], [7.589, 6.735, 24.164], [9.738, 9.302, 17.248], [7.587, 5.481, 22.58], [5.833, 8.241, 19.294], [9.342, 9.323, 23.071], [0.596, 1.484, 24.175], [9.247, 1.606, 20.464], [5.202, 8.553, 14.782], [8.383, 5.625, 17.22], [7.598, 2.956, 22.781], [9.337, 7.885, 24.596], [7.429, 9.535, 18.986], [0.908, 7.313, 19.386], [2.34, 9.323, 23.072], [4.09, 8.206, 22.785], [9.855, 1.476, 17.522], [0.636, 2.709, 19.578], [2.341, 5.443, 24.546], [9.345, 2.636, 24.602], [9.435, 9.696, 20.869], [0.59, 6.737, 24.169], [0.814, 7.988, 15.558], [3.831, 7.242, 19.543], [5.825, 9.55, 21.002], [9.376, 6.772, 16.162], [1.033, 10.324, 18.727], [7.948, 10.048, 14.411], [2.093, 5.564, 15.57], [4.271, 9.7, 18.901], [2.536, 0.942, 14.138], [6.593, 2.042, 12.296], [6.71, 5.202, 15.951], [4.469, 6.45, 16.092], [10.166, 2.034, 10.658], [6.579, 9.919, 16.257], [2.666, 8.018, 17.09], [4.11, 2.063, 18.127], [9.518, 9.21, 12.502], [6.84, 2.99, 14.256], [2.104, 5.242, 12.774], [9.364, 8.345, 19.204]]}, "run_times": ["melt and quench of 2 cells with the learned potential PET-MAD, 64 runs (164 atoms): 3,224 to 7,169 s each on 4 vCPUs (AMD EPYC, Intel Xeon).", "r²SCAN relaxation, 128 runs (164 atoms): 343 to 2,541 s each on 16 vCPUs (AMD EPYC, Intel Xeon).", "HSE06 single point, 4 runs (164 atoms): 760 to 2,092 s each on 16 vCPUs (AMD EPYC, Intel Xeon)."]}